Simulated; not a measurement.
{"formula": "HfTiGe4", "space_group": "Amm2", "property": "plasma frequency and Fermi velocity", "method": {"name": "r²SCAN", "program": "The DFT code and BoltzTraP2 26.3.1", "known_error": "In our tests on 28 metals, its plasma frequencies missed the measured ones by 13% in the median and were mostly too high, most of all in the magnets Fe and FeSn, at 1.7 and 2.6 times the measured."}, "notes": ["BoltzTraP2 interpolated the bands from 2290 irreducible k-points. The sums over the Fermi surface are at 300 K, without spin–orbit coupling. The plasma frequency is Drude's, unscreened. All electrons are taken to have one mean free path λ, which isn't calculated. Correlations that make electrons heavier are left out."], "values": {"plasma_frequency_eV": 3.02, "rms_fermi_velocity_1e5_m_per_s": 4.72, "resistivity_times_mean_free_path_1e-16_ohm_m2": 27.5, "lowest_plasma_frequency_eV": 1.92, "highest_plasma_frequency_eV": 3.52, "resistivity_times_mean_free_path_along_best_axis_1e-16_ohm_m2": 20.1, "resistivity_times_mean_free_path_along_worst_axis_1e-16_ohm_m2": 56.7}, "structure": {"cell": {"a": 3.709, "b": 3.725, "c": 14.726}, "sites": [["Hf", "2a", 0, 0, 0], ["Ti", "2b", 0.5, 0, 0.2132], ["Ge", "2a", 0, 0, 0.3533], ["Ge", "2a", 0, 0, 0.6723], ["Ge", "2b", 0.5, 0, 0.5525], ["Ge", "2b", 0.5, 0, 0.8527]], "relaxed_in": "r²SCAN", "starting_structure": "a calculated one, made by putting other elements into a structure from the Materials Project or the Crystallography Open Database and relaxing it with the learned potential PET-OMat"}, "ground_state": {"method": "r²SCAN", "program": "dft", "energy_above_hull_meV_per_atom": 52, "magnetic_order": "none"}, "notes_on_the_results": {"notes": ["The plasma frequency is 3.52 eV along a, 3.36 along b and 1.92 along c, with a root mean square of 3.02. On their own k-mesh, these sums have 0.27 states per eV and atom at the Fermi level.", "The resistivity times λ is 20.1 × 10⁻¹⁶ Ω m² along a, 24.0 along b and 56.7 along c, with a harmonic mean of 27.5."]}, "run_times": {"this_property": ["r²SCAN single point with band energies (6 atoms, 448 k-points, bands at 152 k-points): 33 s on 4 vCPUs (AMD EPYC).", "r²SCAN single point with band energies, 6 runs (6 atoms, 448 k-points): from 13 s (bands at 335 k-points) to 61 s (bands at 2,290 k-points) on 16 vCPUs (AMD EPYC), summing to 2.4 min.", "BoltzTraP2, band interpolation and Boltzmann transport, 4 runs (6 atoms, 4 bands): from 3 s (152 irreducible k-points) to 23 s (2,290 irreducible k-points) on 4 vCPUs (Intel Xeon), summing to 34 s.", "Together these used 42 vCPU-minutes."]}}